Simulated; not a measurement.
{"formula": "CaLaCu2", "space_group": "Amm2", "property": "plasma frequency and Fermi velocity", "method": {"name": "r²SCAN", "program": "The DFT code and BoltzTraP2 26.3.1", "known_error": "In our tests on 28 metals, its plasma frequencies missed the measured ones by 13% in the median and were mostly too high, most of all in the magnets Fe and FeSn, at 1.7 and 2.6 times the measured."}, "notes": ["BoltzTraP2 interpolated the bands from 342 irreducible k-points. The sums over the Fermi surface are at 300 K, without spin–orbit coupling. The plasma frequency is Drude's, unscreened. All electrons are taken to have one mean free path λ, which isn't calculated. Correlations that make electrons heavier are left out."], "caution": "The crystal's structure or ground state is in some doubt; see the notes after the results.", "values": {"plasma_frequency_eV": 3.6, "rms_fermi_velocity_1e5_m_per_s": 3.94, "resistivity_times_mean_free_path_1e-16_ohm_m2": 15.8, "lowest_plasma_frequency_eV": 2.5, "highest_plasma_frequency_eV": 4.32, "resistivity_times_mean_free_path_along_best_axis_1e-16_ohm_m2": 10.9, "resistivity_times_mean_free_path_along_worst_axis_1e-16_ohm_m2": 30.3}, "structure": {"cell": {"a": 4.44, "b": 4.057, "c": 10.809}, "sites": [["Ca", "2a", 0, 0, 0], ["La", "2b", 0.5, 0, 0.2782], ["Cu", "2a", 0, 0, 0.702], ["Cu", "2b", 0.5, 0, 0.5771]], "relaxed_in": "r²SCAN", "starting_structure": "a calculated one from the Open Quantum Materials Database"}, "ground_state": {"method": "r²SCAN", "program": "dft", "energy_above_hull_meV_per_atom": 33, "magnetic_order": "none"}, "notes_on_the_results": {"notes": ["The plasma frequency is 4.32 eV along a, 3.73 along b and 2.50 along c, with a root mean square of 3.60. On their own k-mesh, these sums have 0.78 states per eV and atom at the Fermi level.", "The resistivity times λ is 10.9 × 10⁻¹⁶ Ω m² along a, 15.2 along b and 30.3 along c, with a harmonic mean of 15.8.", "The remaining notes are on the crystal's structure and ground state.", "Another structure of this formula, one built by analogy with a form of LaEuCu₂, in space group P2_1/m, lies 28 meV per atom below the crystal."]}, "run_times": {"this_property": ["r²SCAN single point with band energies, 3 runs (4 atoms, 480 k-points): from 24 s (bands at 150 k-points) to 33 s (bands at 320 k-points) on 4 vCPUs (AMD EPYC), summing to 84 s.", "BoltzTraP2, band interpolation and Boltzmann transport, 2 runs (4 atoms, 4 bands): 4 s (150 irreducible k-points) and 4 s (342 irreducible k-points) on 4 vCPUs (AMD EPYC).", "Together these used 6.1 vCPU-minutes."]}}